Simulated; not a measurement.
{"formula": "Sr3MgNb2O9", "space_group": "P-3m1", "property": "Bader charges", "method": {"name": "r²SCAN, with Bader's analysis of the density", "program": "our DFT code", "known_error": "In our tests on over 100 crystals, our DFT code's and VASP's mean charges of an element differed by 0.01 e in the median, and by about 0.3 e at most, in perchlorates, where our DFT code's match a calculation with all the electrons."}, "notes": ["A Bader charge is not an oxidation state: in a salt it's usually smaller, and in an alloy it also counts how the atoms share the space.", "Our own script averages the atoms' charges, and gives any maximum of the density on a bond between two like atoms of a non-metal or metalloid to those atoms.", "The remaining notes are on the crystal's structure and ground state.", "In a wide-gap oxide of Ti, V, Nb, Ta, Mo or W, the gap in r²SCAN is typically 0 to 15% below the measured edge of absorption, by our tests."], "values": {"mean_charges_e": {"Sr": 1.65, "Mg": 1.76, "Nb": 2.84, "O": -1.37}, "mean_basin_volumes_Å3": {"Sr": 16.4, "Mg": 4.3, "Nb": 8.6, "O": 13.6}}, "structure": {"cell": {"a": 5.66, "c": 6.948}, "sites": [["Sr", "1a", 0, 0, 0], ["Sr", "2d", "1/3", "2/3", 0.3323], ["Mg", "1b", 0, 0, 0.5], ["Nb", "2d", "1/3", "2/3", 0.8189], ["O", "3e", 0.5, 0, 0], ["O", "6i", 0.169, 0.831, 0.6717]], "relaxed_in": "r²SCAN", "starting_structure": "a calculated one, made by putting other elements into a structure from the Materials Project or the Crystallography Open Database and relaxing it with the learned potential PET-OMat"}, "ground_state": {"method": "r²SCAN", "program": "our DFT code", "energy_above_hull_meV_per_atom": 11, "magnetic_order": "none"}, "notes_on_the_results": {"notes": ["The remaining notes are on the crystal's structure and ground state.", "The crystal lies 11 meV per atom above another structure of this formula, one from our own calculations in space group P-3c1."]}, "run_times": {"this_property": ["Our DFT code, r²SCAN single point with Bader charges (15 atoms, 243 k-points): 17 s on 4 vCPUs (AMD EPYC)."]}}